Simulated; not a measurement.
{"formula": "In2S3", "space_group": "Cmc2_1", "property": "piezoelectric response", "method": {"name": "r²SCAN+rVV10, from the Berry phases and stresses of strained cells, the Born charges and the vibrations at Γ, at 0 K, with the response to a field in r²SCAN", "program": "dft", "known_error": "In our tests of r²SCAN on three crystals like wurtzite, d₃₃ was 2 to 20% from the measured one, and a soft crystal's coefficients, or those whose electrons' and atoms' parts largely cancel, can be much further off."}, "notes": ["The coefficients are the independent ones of one domain, in Voigt's notation, with x along a and y in the plane of a and b. e is for a held strain, and d for a free crystal.", "The remaining notes are on the crystal's structure and ground state.", "The gap in r²SCAN+rVV10 is typically 20 to 30% too narrow, by our tests."], "caution": "Some of these results are doubtful; see the notes after them.", "values": {"largest_longitudinal_e_C_per_m2": 0.31, "largest_longitudinal_d_pC_per_N": null, "largest_shear_d_pC_per_N": null, "size_of_hydrostatic_d_pC_per_N": 1.4, "largest_longitudinal_g_mV_m_per_N": null, "largest_thickness_coupling_k2_percent": 0.9, "largest_shear_thickness_coupling_k2_percent": 3.5, "largest_clamped_film_e31f_C_per_m2": 0.47, "largest_harvesting_figure_GPa": 1.9, "e_C_per_m2": {"e15": -0.33, "e24": -0.08, "e31": -0.27, "e32": -0.09, "e33": 0.25}, "d_pC_per_N": null, "elastic_constants_GPa": {"C11": 97.7, "C12": 24.8, "C13": 39.4, "C22": 41.0, "C23": 12.9, "C33": 123, "C44": 3.2, "C55": 25.5, "C66": 16.3}}, "structure": {"cell": {"a": 3.947, "b": 18.92, "c": 6.377}, "sites": [["In", "4a", 0, 0.1125, 0], ["In", "4a", 0, 0.3326, 0.0503], ["S", "4a", 0, 0.1019, 0.3769], ["S", "4a", 0, 0.2262, 0.7887], ["S", "4a", 0, 0.4382, 0.3229]], "relaxed_in": "r²SCAN+rVV10", "starting_structure": "a calculated one from the Alexandria database"}, "ground_state": {"method": "r²SCAN+rVV10", "program": "dft", "energy_above_hull_meV_per_atom": 20, "magnetic_order": "none"}, "notes_on_the_results": {"notes": ["Strain coefficients, for a free crystal, as calculated but too unsure to count: d₁₅ = −12.9, d₂₄ = −24.2, d₃₁ = −3.8, d₃₂ = −1.0 and d₃₃ = 3.4 pC/N.", "The longitudinal e is largest in size along (x, y, z) = (0.86, 0.00, 0.51), at −0.31 C/m². Of that, +0.14 comes from the electrons with the atoms held, and −0.45 from the atoms' shifts, to which the vibration at 236 cm⁻¹ (81% S and 19% In, by kinetic energy) gives −0.24.", "A plate's most nearly longitudinal thickness vibration has a coupling k² of up to 0.9%, with the plate's normal along (x, y, z) = (0.86, 0.00, 0.50). Along it, the static permittivity with the cell held is 13.1, and the stiffness against stretching is 97 GPa. A shear thickness vibration's k² is up to 3.5%, with the normal along a. Its motion is along (x, y, z) = (0.00, 0.00, 1.00), with an e of 0.33 C/m² in size and a stiffness at zero field of 25.5 GPa. The static permittivity along that normal is 13.0.", "In a film that its substrate holds in the plane, the transverse coefficient e₃₁,f, which is the charge on its faces for a stretch in the plane, is up to 0.47 C/m² in size, with the film's normal along (x, y, z) = (0.89, 0.00, 0.45). With that normal, e₃₁,f is +0.47 C/m² for a stretch along (x, y, z) = (−0.45, 0.00, 0.89), against +0.02 for one across that. Of the +0.47, −0.28 comes from the electrons with the atoms held, and +0.75 from the atoms' shifts, to which the vibration at 236 cm⁻¹ (81% S and 19% In, by kinetic energy) gives +0.38. The harvesting figure e₃₁,f²/ε is up to 1.9 GPa, with the normal along (x, y, z) = (0.89, 0.00, 0.45), where the film's relative permittivity is 13.2.", "The strain coefficients d are too unsure to count one by one, since together they would change by more than a quarter with C₁₁, C₂₂, … C₆₆ each 1 GPa stiffer and the vibrations stiffer by their likely error. Most of that change comes from the elastic constants. So stiffened, the largest longitudinal d would be 5.6 pC/N, a plate's largest voltage coefficient g would be 61.7 mV m/N and the largest shear coefficient would be 13.5 pC/N. The hydrostatic coefficient, which is the polarisation that an equal pressure on all sides gives, is less sensitive, and is 1.4 pC/N in size. For a field along the polar axis, in whichever sense gives the larger result, the least of the three principal strain coefficients is −3.4 pC/N.", "Those oversensitive figures came out as follows: the largest longitudinal d 9.1 pC/N, a plate's largest g 109.0 mV m/N and the largest shear coefficient 24.2 pC/N.", "The remaining notes are on the crystal's structure and ground state.", "The crystal lies 20 meV per atom above another structure of this formula, a measured one (COD 4000813) in space group I4_1/amd."]}, "run_times": {"this_property": ["r²SCAN+rVV10 finite-difference Γ-point phonons with their ground state (10 atoms, 60 k-points): 48 s on 16 vCPUs (AMD EPYC).", "r²SCAN DFPT permittivity and Born charges with their ground state (10 atoms, 60 k-points, further k-points of its own for the field's response): 35 s on 16 vCPUs (AMD EPYC).", "r²SCAN+rVV10 single point with Berry-phase polarisation, 7 runs (10 atoms, 486 k-points): 42 to 86 s each on 16 vCPUs (AMD EPYC), summing to 6.9 min.", "Together these used 2.2 vCPU-hours."]}}